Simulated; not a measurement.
{"material": "monolayer WS₂ on Ag(100)", "family": "contacts to monolayer semiconductors", "design": {"channel": "WS2", "contact": "Ag", "face": "(100)"}, "system": "monolayer WS₂ on Ag(100)", "channel": "WS₂", "contact": "Ag", "contact_structure": "fcc", "contact_face": "(100)", "method": "One unstrained sheet on a slab of the contact, relaxed in r²SCAN+rVV10 by our DFT code, with 0.1 eV of Gaussian smearing, from a structure that the learned potential PET-MAD had chosen and relaxed. The Fermi level and the electrostatic potential are from r²SCAN+rVV10 single points in our DFT code. The work of separation is from r²SCAN+rVV10 single points on the whole and its two parts, in our DFT code. The free sheet's HSE06 band edges, from our DFT code, with corrections for spin–orbit coupling and the k-mesh from r²SCAN+rVV10 in VASP 6.6.1 (our patched build), are placed by the electrostatic potential at the sheet's innermost atoms. The values are the cells' weighted mean. The sheet can shift the work function even of this contact's underside, so that is taken from a single point on each bare slab, with the contact's atoms left in place, in r²SCAN+rVV10 in our DFT code. The change in the vacuum level is counted from that bare underside too, so it includes any change that the sheet makes by moving the contact's top atoms.", "check_against_measurements": {"summary": "Against published spectra of 18 monolayers on clean conductors (such as those of Bruix et al.), hole barriers were 0.20 eV off (root mean square, and 0.64 at worst), and the change from one channel to another 0.13 eV off, while three monolayer transistors' electron barriers (Xing et al. and Liu et al.) were 0.16 to 0.63 eV under the calculated ones. The change from one contact to another is much less sure: in those spectra it was 0.23 eV off, no better than predicting no change (0.20), and in devices, mostly of thicker flakes that were calculated as one sheet, it was 0.34 eV off against 0.42, a gain that rests on one laboratory's series, with only 5 of 14 large calculated changes measured at half their size or more. One more measured contact gave no result, as its relaxation didn't settle. A later comparison, with one spectrum each of MoSSe, WSSe, PtTe₂, phosphorene, arsenene and PbI₂ (such as that of Sakano et al.), was worse: their hole barriers were 0.38 eV off (0.73 for phosphorene), and a change of channel 0.41 eV, against 0.73 for predicting none. Beyond those, only the dichalcogenides of Mo and W, PtSe₂, InSe and GaSe were compared. The other properties, the metallic compounds and most of the other contacts weren't.", "properties": {"electron barrier": {"bar": "missed, with an error of 0.23 eV in a change of contact in spectra, against 0.20 for predicting no change, though it met the bar in devices and, over all the spectra, for a change of channel", "least_change_taken_as_resolved": "0.45 eV"}, "hole barrier": {"bar": "missed, with an error of 0.23 eV in a change of contact in spectra, against 0.20 for predicting no change, though it met the bar in devices and, over all the spectra, for a change of channel", "least_change_taken_as_resolved": "0.45 eV"}}, "failed": {"a barrier's change between two contacts, against spectra": "an error in a change of 0.23 eV, against a bar of 0.40 and 0.20 for predicting no change, though it beat that against devices"}}, "limits": "This is an ideal, clean and static contact to an undoped sheet, unlike a metal that is evaporated straight onto one. The free sheet's edges are moved rigidly, which leaves out the contact's screening of the gap and the mixing of their states. Barriers read from transistors can be far lower. Only pure Fe, Co and Ni have spin, and no charge density wave is looked for, though a contact's free top layer can relax into one. A thin slab's work function and the change in its vacuum level swing with its thickness, and the sheet can settle differently on each slab. Here the two slabs' changes are 0.10 eV apart (2.4% of the work function).", "definitions": "The electron barrier is the sheet's conduction edge less the Fermi level, and the hole barrier the Fermi level less its valence edge. The spacing is between the two facing planes of atoms. The work of separation parts the two without letting either relax.", "free_sheet": {"structure": "2H", "lattice_A": [3.17, 3.17], "ionisation_energy_eV": 5.89, "electron_affinity_eV": 3.823}, "values": {"electron_barrier_eV": 0.508, "hole_barrier_eV": 1.558, "work_function_of_slab_underside_eV": 4.258, "vacuum_level_change_on_adding_sheet_eV": 0.116, "rigid_work_of_separation_J_per_m2": 0.677, "spacing_between_outer_planes_A": 2.678}, "cells": [{"contact_thickness": "5 planes", "contact_strains": [0.01, -0.0281], "area_A2": 130.5, "weight": 0.5, "values": {"electron_barrier_eV": 0.518, "hole_barrier_eV": 1.549, "work_function_of_slab_underside_eV": 4.221, "vacuum_level_change_on_adding_sheet_eV": 0.167, "rigid_work_of_separation_J_per_m2": 0.687, "spacing_between_outer_planes_A": 2.678}, "largest_force_eV_per_A": 0.024, "structure_from_learned_potential": {"cell_A": [[-3.17, 10.98, 0.0], [-11.093, -2.745, 0.0], [0.0, 0.0, 28.103]], "symbols": ["W", "S", "S", "W", "S", "S", "W", "S", "S", "W", "S", "S", "W", "S", "S", "W", "S", "S", "W", "S", "S", "W", "S", "S", "W", "S", "S", "W", "S", "S", "W", "S", "S", "W", "S", "S", "W", "S", "S", "W", "S", "S", "W", "S", "S", "Ag", "Ag", "Ag", "Ag", "Ag", "Ag", "Ag", "Ag", "Ag", "Ag", "Ag", "Ag", "Ag", "Ag", "Ag", "Ag", "Ag", "Ag", "Ag", "Ag", "Ag", "Ag", "Ag", "Ag", "Ag", "Ag", "Ag", "Ag", "Ag", "Ag", "Ag", "Ag", "Ag", "Ag", "Ag", "Ag", "Ag", "Ag", "Ag", "Ag", "Ag", "Ag", "Ag", "Ag", "Ag", "Ag", "Ag", "Ag", "Ag", "Ag", "Ag", "Ag", "Ag", "Ag", "Ag", "Ag", "Ag", "Ag", "Ag", "Ag", "Ag", "Ag", "Ag", "Ag", "Ag", "Ag", "Ag", "Ag", "Ag", "Ag", "Ag", "Ag", "Ag", "Ag", "Ag", "Ag", "Ag", "Ag", "Ag", "Ag"], "positions_A": [[-21.612, 3.384, 19.533], [-21.612, 5.211, 21.098], [-21.617, 5.215, 17.96], [-23.197, 6.129, 19.536], [-23.189, 7.959, 21.099], [-23.189, 7.966, 17.964], [-24.771, 8.878, 19.536], [-24.77, 10.709, 21.098], [-24.768, 10.712, 17.962], [-18.434, 3.374, 19.532], [-18.441, 5.203, 21.097], [-18.443, 5.199, 17.96], [-20.027, 6.118, 19.533], [-20.023, 7.948, 21.098], [-20.017, 7.951, 17.963], [-21.603, 8.868, 19.533], [-21.6, 10.699, 21.096], [-21.59, 10.701, 17.96], [-23.184, 11.618, 19.532], [-23.191, 13.447, 21.095], [-23.19, 13.446, 17.96], [-15.262, 3.378, 19.533], [-15.269, 5.207, 21.099], [-15.275, 5.202, 17.963], [-16.856, 6.117, 19.535], [-16.852, 7.947, 21.103], [-16.852, 7.946, 17.972], [-18.434, 8.862, 19.538], [-18.429, 10.696, 21.102], [-18.419, 10.69, 17.971], [-20.01, 11.609, 19.534], [-20.017, 13.442, 21.096], [-20.011, 13.431, 17.96], [-12.093, 3.389, 19.533], [-12.099, 5.216, 21.098], [-12.106, 5.216, 17.96], [-13.688, 6.128, 19.535], [-13.684, 7.956, 21.102], [-13.692, 7.959, 17.97], [-15.268, 8.87, 19.541], [-15.26, 10.704, 21.103], [-15.259, 10.702, 17.973], [-16.843, 11.616, 19.538], [-16.845, 13.449, 21.099], [-16.843, 13.442, 17.965], [-10.663, 6.151, 15.341], [-7.903, 6.9, 15.35], [-5.124, 7.58, 15.344], [-2.342, 8.222, 15.34], [-9.935, 3.387, 15.35], [-7.173, 4.134, 15.353], [-4.406, 4.822, 15.35], [-1.623, 5.461, 15.342], [-9.118, 0.645, 15.343], [-6.368, 1.399, 15.348], [-3.596, 2.083, 15.346], [-0.807, 2.721, 15.342], [-8.28, -2.085, 15.341], [-5.53, -1.331, 15.34], [-2.755, -0.653, 15.342], [0.036, -0.014, 15.34], [-12.48, 7.205, 13.289], [-9.707, 7.892, 13.289], [-6.933, 8.578, 13.289], [-4.16, 9.264, 13.289], [-11.688, 4.46, 13.289], [-8.914, 5.147, 13.289], [-6.141, 5.833, 13.289], [-3.368, 6.519, 13.289], [-10.895, 1.716, 13.289], [-8.122, 2.402, 13.289], [-5.349, 3.088, 13.289], [-2.575, 3.774, 13.289], [-10.103, -1.029, 13.289], [-7.33, -0.343, 13.289], [-4.556, 0.343, 13.289], [-1.783, 1.029, 13.289], [0.0, 0.0, 11.173], [-8.32, -2.059, 11.173], [-5.547, -1.372, 11.173], [-2.773, -0.686, 11.173], [-2.377, 8.235, 11.173], [-10.697, 6.176, 11.173], [-7.924, 6.862, 11.173], [-5.15, 7.548, 11.173], [-1.585, 5.49, 11.173], [-9.905, 3.431, 11.173], [-7.132, 4.117, 11.173], [-4.358, 4.804, 11.173], [-0.792, 2.745, 11.173], [-9.112, 0.686, 11.173], [-6.339, 1.372, 11.173], [-3.566, 2.059, 11.173], [-1.783, 1.029, 9.059], [-10.103, -1.029, 9.059], [-7.33, -0.343, 9.059], [-4.556, 0.343, 9.059], [-4.16, 9.264, 9.059], [-12.48, 7.205, 9.059], [-9.707, 7.892, 9.059], [-6.933, 8.578, 9.059], [-3.368, 6.519, 9.059], [-11.688, 4.46, 9.059], [-8.914, 5.147, 9.059], [-6.141, 5.833, 9.059], [-2.575, 3.774, 9.059], [-10.895, 1.716, 9.059], [-8.122, 2.402, 9.059], [-5.349, 3.088, 9.059], [-3.566, 2.059, 7.0], [-0.792, 2.745, 7.0], [-9.112, 0.686, 7.0], [-6.339, 1.372, 7.0], [-2.773, -0.686, 7.0], [0.0, 0.0, 7.0], [-8.32, -2.059, 7.0], [-5.547, -1.372, 7.0], [-5.15, 7.548, 7.0], [-2.377, 8.235, 7.0], [-10.697, 6.176, 7.0], [-7.924, 6.862, 7.0], [-4.358, 4.804, 7.0], [-1.585, 5.49, 7.0], [-9.905, 3.431, 7.0], [-7.132, 4.117, 7.0]]}, "structure_after_dft": {"cell_A": [[-3.17, 10.98, 0.0], [-11.093, -2.745, 0.0], [0.0, 0.0, 28.103]], "symbols": ["W", "S", "S", "W", "S", "S", "W", "S", "S", "W", "S", "S", "W", "S", "S", "W", "S", "S", "W", "S", "S", "W", "S", "S", "W", "S", "S", "W", "S", "S", "W", "S", "S", "W", "S", "S", "W", "S", "S", "W", "S", "S", "W", "S", "S", "Ag", "Ag", "Ag", "Ag", "Ag", "Ag", "Ag", "Ag", "Ag", "Ag", "Ag", "Ag", "Ag", "Ag", "Ag", "Ag", "Ag", "Ag", "Ag", "Ag", "Ag", "Ag", "Ag", "Ag", "Ag", "Ag", "Ag", "Ag", "Ag", "Ag", "Ag", "Ag", "Ag", "Ag", "Ag", "Ag", "Ag", "Ag", "Ag", "Ag", "Ag", "Ag", "Ag", "Ag", "Ag", "Ag", "Ag", "Ag", "Ag", "Ag", "Ag", "Ag", "Ag", "Ag", "Ag", "Ag", "Ag", "Ag", "Ag", "Ag", "Ag", "Ag", "Ag", "Ag", "Ag", "Ag", "Ag", "Ag", "Ag", "Ag", "Ag", "Ag", "Ag", "Ag", "Ag", "Ag", "Ag", "Ag", "Ag", "Ag"], "positions_A": [[-21.605, 3.382, 19.543], [-21.613, 5.212, 21.104], [-21.611, 5.211, 17.966], [-23.194, 6.13, 19.534], [-23.188, 7.958, 21.099], [-23.189, 7.971, 17.96], [-24.77, 8.88, 19.537], [-24.77, 10.705, 21.106], [-24.762, 10.718, 17.966], [-18.432, 3.372, 19.545], [-18.437, 5.204, 21.107], [-18.443, 5.192, 17.966], [-20.024, 6.118, 19.541], [-20.019, 7.95, 21.101], [-20.018, 7.944, 17.961], [-21.601, 8.87, 19.535], [-21.595, 10.696, 21.104], [-21.592, 10.702, 17.961], [-23.18, 11.619, 19.545], [-23.189, 13.446, 21.111], [-23.183, 13.443, 17.969], [-15.262, 3.377, 19.536], [-15.266, 5.208, 21.1], [-15.277, 5.201, 17.96], [-16.856, 6.116, 19.538], [-16.85, 7.95, 21.098], [-16.856, 7.943, 17.963], [-18.434, 8.862, 19.535], [-18.426, 10.694, 21.098], [-18.422, 10.692, 17.961], [-20.011, 11.61, 19.536], [-20.011, 13.438, 21.104], [-20.013, 13.434, 17.961], [-12.091, 3.388, 19.54], [-12.101, 5.216, 21.104], [-12.098, 5.216, 17.965], [-13.686, 6.126, 19.534], [-13.685, 7.957, 21.096], [-13.692, 7.96, 17.962], [-15.268, 8.871, 19.533], [-15.261, 10.701, 21.098], [-15.259, 10.709, 17.963], [-16.843, 11.617, 19.534], [-16.844, 13.445, 21.1], [-16.838, 13.448, 17.961], [-10.665, 6.15, 15.268], [-7.911, 6.913, 15.29], [-5.121, 7.576, 15.289], [-2.333, 8.204, 15.273], [-9.945, 3.386, 15.294], [-7.182, 4.143, 15.281], [-4.414, 4.817, 15.275], [-1.634, 5.451, 15.287], [-9.113, 0.641, 15.29], [-6.371, 1.411, 15.274], [-3.607, 2.088, 15.296], [-0.81, 2.713, 15.297], [-8.264, -2.088, 15.273], [-5.53, -1.313, 15.287], [-2.751, -0.648, 15.298], [0.054, -0.027, 15.29], [-12.48, 7.205, 13.242], [-9.707, 7.892, 13.242], [-6.933, 8.578, 13.242], [-4.16, 9.264, 13.242], [-11.688, 4.46, 13.242], [-8.914, 5.147, 13.242], [-6.141, 5.833, 13.242], [-3.368, 6.519, 13.242], [-10.895, 1.716, 13.242], [-8.122, 2.402, 13.242], [-5.349, 3.088, 13.242], [-2.575, 3.774, 13.242], [-10.103, -1.029, 13.242], [-7.33, -0.343, 13.242], [-4.556, 0.343, 13.242], [-1.783, 1.029, 13.242], [0.0, 0.0, 11.169], [-8.32, -2.059, 11.169], [-5.547, -1.372, 11.169], [-2.773, -0.686, 11.169], [-2.377, 8.235, 11.169], [-10.697, 6.176, 11.169], [-7.924, 6.862, 11.169], [-5.15, 7.548, 11.169], [-1.585, 5.49, 11.169], [-9.905, 3.431, 11.169], [-7.132, 4.117, 11.169], [-4.358, 4.804, 11.169], [-0.792, 2.745, 11.169], [-9.112, 0.686, 11.169], [-6.339, 1.372, 11.169], [-3.566, 2.059, 11.169], [-1.783, 1.029, 9.101], [-10.103, -1.029, 9.101], [-7.33, -0.343, 9.101], [-4.556, 0.343, 9.101], [-4.16, 9.264, 9.101], [-12.48, 7.205, 9.101], [-9.707, 7.892, 9.101], [-6.933, 8.578, 9.101], [-3.368, 6.519, 9.101], [-11.688, 4.46, 9.101], [-8.914, 5.147, 9.101], [-6.141, 5.833, 9.101], [-2.575, 3.774, 9.101], [-10.895, 1.716, 9.101], [-8.122, 2.402, 9.101], [-5.349, 3.088, 9.101], [-3.566, 2.059, 7.066], [-0.792, 2.745, 7.066], [-9.112, 0.686, 7.066], [-6.339, 1.372, 7.066], [-2.773, -0.686, 7.066], [0.0, 0.0, 7.066], [-8.32, -2.059, 7.066], [-5.547, -1.372, 7.066], [-5.15, 7.548, 7.066], [-2.377, 8.235, 7.066], [-10.697, 6.176, 7.066], [-7.924, 6.862, 7.066], [-4.358, 4.804, 7.066], [-1.585, 5.49, 7.066], [-9.905, 3.431, 7.066], [-7.132, 4.117, 7.066]]}}, {"contact_thickness": "6 planes", "contact_strains": [0.01, -0.0281], "area_A2": 130.5, "weight": 0.5, "values": {"electron_barrier_eV": 0.498, "hole_barrier_eV": 1.568, "work_function_of_slab_underside_eV": 4.295, "vacuum_level_change_on_adding_sheet_eV": 0.066, "rigid_work_of_separation_J_per_m2": 0.667, "spacing_between_outer_planes_A": 2.678}, "largest_force_eV_per_A": 0.025, "structure_from_learned_potential": {"cell_A": [[-3.17, 10.98, 0.0], [-11.093, -2.745, 0.0], [0.0, 0.0, 30.207]], "symbols": ["W", "S", "S", "W", "S", "S", "W", "S", "S", "W", "S", "S", "W", "S", "S", "W", "S", "S", "W", "S", "S", "W", "S", "S", "W", "S", "S", "W", "S", "S", "W", "S", "S", "W", "S", "S", "W", "S", "S", "W", "S", "S", "W", "S", "S", "Ag", "Ag", "Ag", "Ag", "Ag", "Ag", "Ag", "Ag", "Ag", "Ag", "Ag", "Ag", "Ag", "Ag", "Ag", "Ag", "Ag", "Ag", "Ag", "Ag", "Ag", "Ag", "Ag", "Ag", "Ag", "Ag", "Ag", "Ag", "Ag", "Ag", "Ag", "Ag", "Ag", "Ag", "Ag", "Ag", "Ag", "Ag", "Ag", "Ag", "Ag", "Ag", "Ag", "Ag", "Ag", "Ag", "Ag", "Ag", "Ag", "Ag", "Ag", "Ag", "Ag", "Ag", "Ag", "Ag", "Ag", "Ag", "Ag", "Ag", "Ag", "Ag", "Ag", "Ag", "Ag", "Ag", "Ag", "Ag", "Ag", "Ag", "Ag", "Ag", "Ag", "Ag", "Ag", "Ag", "Ag", "Ag", "Ag", "Ag", "Ag", "Ag", "Ag", "Ag", "Ag", "Ag", "Ag", "Ag", "Ag", "Ag", "Ag", "Ag", "Ag", "Ag", "Ag", "Ag"], "positions_A": [[-21.611, 3.381, 21.636], [-21.611, 5.207, 23.201], [-21.616, 5.212, 20.063], [-23.196, 6.126, 21.639], [-23.189, 7.956, 23.203], [-23.189, 7.963, 20.067], [-24.77, 8.875, 21.639], [-24.769, 10.705, 23.201], [-24.767, 10.708, 20.065], [-18.434, 3.371, 21.635], [-18.44, 5.199, 23.2], [-18.443, 5.196, 20.064], [-20.026, 6.115, 21.636], [-20.022, 7.945, 23.202], [-20.016, 7.948, 20.067], [-21.602, 8.865, 21.636], [-21.6, 10.696, 23.2], [-21.589, 10.697, 20.064], [-23.183, 11.614, 21.635], [-23.191, 13.443, 23.198], [-23.19, 13.443, 20.064], [-15.262, 3.375, 21.637], [-15.268, 5.204, 23.202], [-15.274, 5.198, 20.067], [-16.856, 6.114, 21.638], [-16.852, 7.944, 23.206], [-16.851, 7.943, 20.076], [-18.434, 8.859, 21.641], [-18.429, 10.692, 23.205], [-18.419, 10.687, 20.074], [-20.01, 11.606, 21.637], [-20.016, 13.438, 23.2], [-20.01, 13.428, 20.064], [-12.092, 3.385, 21.637], [-12.098, 5.213, 23.201], [-12.105, 5.213, 20.063], [-13.687, 6.124, 21.639], [-13.683, 7.953, 23.206], [-13.691, 7.956, 20.074], [-15.268, 8.866, 21.644], [-15.26, 10.7, 23.206], [-15.259, 10.699, 20.077], [-16.843, 11.612, 21.642], [-16.844, 13.446, 23.203], [-16.842, 13.439, 20.068], [-10.659, 6.149, 17.443], [-7.902, 6.903, 17.452], [-5.122, 7.582, 17.447], [-2.339, 8.221, 17.442], [-9.938, 3.383, 17.452], [-7.178, 4.136, 17.456], [-4.41, 4.823, 17.452], [-1.626, 5.459, 17.444], [-9.119, 0.642, 17.446], [-6.37, 1.401, 17.45], [-3.598, 2.084, 17.449], [-0.808, 2.72, 17.444], [-8.277, -2.087, 17.444], [-5.529, -1.328, 17.442], [-2.754, -0.65, 17.445], [0.038, -0.015, 17.442], [-12.48, 7.205, 15.391], [-9.707, 7.892, 15.391], [-6.933, 8.578, 15.391], [-4.16, 9.264, 15.391], [-11.688, 4.46, 15.391], [-8.914, 5.147, 15.391], [-6.141, 5.833, 15.391], [-3.368, 6.519, 15.391], [-10.895, 1.716, 15.391], [-8.122, 2.402, 15.391], [-5.349, 3.088, 15.391], [-2.575, 3.774, 15.391], [-10.103, -1.029, 15.391], [-7.33, -0.343, 15.391], [-4.556, 0.343, 15.391], [-1.783, 1.029, 15.391], [0.0, 0.0, 13.278], [-8.32, -2.059, 13.278], [-5.547, -1.372, 13.278], [-2.773, -0.686, 13.278], [-2.377, 8.235, 13.278], [-10.697, 6.176, 13.278], [-7.924, 6.862, 13.278], [-5.15, 7.548, 13.278], [-1.585, 5.49, 13.278], [-9.905, 3.431, 13.278], [-7.132, 4.117, 13.278], [-4.358, 4.804, 13.278], [-0.792, 2.745, 13.278], [-9.112, 0.686, 13.278], [-6.339, 1.372, 13.278], [-3.566, 2.059, 13.278], [-1.783, 1.029, 11.172], [-10.103, -1.029, 11.172], [-7.33, -0.343, 11.172], [-4.556, 0.343, 11.172], [-4.16, 9.264, 11.172], [-12.48, 7.205, 11.172], [-9.707, 7.892, 11.172], [-6.933, 8.578, 11.172], [-3.368, 6.519, 11.172], [-11.688, 4.46, 11.172], [-8.914, 5.147, 11.172], [-6.141, 5.833, 11.172], [-2.575, 3.774, 11.172], [-10.895, 1.716, 11.172], [-8.122, 2.402, 11.172], [-5.349, 3.088, 11.172], [-3.566, 2.059, 9.061], [-0.792, 2.745, 9.061], [-9.112, 0.686, 9.061], [-6.339, 1.372, 9.061], [-2.773, -0.686, 9.061], [0.0, 0.0, 9.061], [-8.32, -2.059, 9.061], [-5.547, -1.372, 9.061], [-5.15, 7.548, 9.061], [-2.377, 8.235, 9.061], [-10.697, 6.176, 9.061], [-7.924, 6.862, 9.061], [-4.358, 4.804, 9.061], [-1.585, 5.49, 9.061], [-9.905, 3.431, 9.061], [-7.132, 4.117, 9.061], [-5.349, 3.088, 7.0], [-2.575, 3.774, 7.0], [-10.895, 1.716, 7.0], [-8.122, 2.402, 7.0], [-4.556, 0.343, 7.0], [-1.783, 1.029, 7.0], [-10.103, -1.029, 7.0], [-7.33, -0.343, 7.0], [-6.933, 8.578, 7.0], [-4.16, 9.264, 7.0], [-12.48, 7.205, 7.0], [-9.707, 7.892, 7.0], [-6.141, 5.833, 7.0], [-3.368, 6.519, 7.0], [-11.688, 4.46, 7.0], [-8.914, 5.147, 7.0]]}, "structure_after_dft": {"cell_A": [[-3.17, 10.98, 0.0], [-11.093, -2.745, 0.0], [0.0, 0.0, 30.207]], "symbols": ["W", "S", "S", "W", "S", "S", "W", "S", "S", "W", "S", "S", "W", "S", "S", "W", "S", "S", "W", "S", "S", "W", "S", "S", "W", "S", "S", "W", "S", "S", "W", "S", "S", "W", "S", "S", "W", "S", "S", "W", "S", "S", "W", "S", "S", "Ag", "Ag", "Ag", "Ag", "Ag", "Ag", "Ag", "Ag", "Ag", "Ag", "Ag", "Ag", "Ag", "Ag", "Ag", "Ag", "Ag", "Ag", "Ag", "Ag", "Ag", "Ag", "Ag", "Ag", "Ag", "Ag", "Ag", "Ag", "Ag", "Ag", "Ag", "Ag", "Ag", "Ag", "Ag", "Ag", "Ag", "Ag", "Ag", "Ag", "Ag", "Ag", "Ag", "Ag", "Ag", "Ag", "Ag", "Ag", "Ag", "Ag", "Ag", "Ag", "Ag", "Ag", "Ag", "Ag", "Ag", "Ag", "Ag", "Ag", "Ag", "Ag", "Ag", "Ag", "Ag", "Ag", "Ag", "Ag", "Ag", "Ag", "Ag", "Ag", "Ag", "Ag", "Ag", "Ag", "Ag", "Ag", "Ag", "Ag", "Ag", "Ag", "Ag", "Ag", "Ag", "Ag", "Ag", "Ag", "Ag", "Ag", "Ag", "Ag", "Ag", "Ag", "Ag", "Ag"], "positions_A": [[-21.604, 3.378, 21.633], [-21.612, 5.209, 23.194], [-21.61, 5.208, 20.056], [-23.193, 6.127, 21.625], [-23.188, 7.955, 23.189], [-23.188, 7.967, 20.051], [-24.769, 8.877, 21.628], [-24.769, 10.702, 23.196], [-24.762, 10.715, 20.057], [-18.432, 3.368, 21.636], [-18.437, 5.201, 23.197], [-18.443, 5.189, 20.058], [-20.023, 6.115, 21.632], [-20.018, 7.947, 23.191], [-20.017, 7.941, 20.052], [-21.6, 8.867, 21.626], [-21.594, 10.693, 23.194], [-21.592, 10.699, 20.052], [-23.18, 11.615, 21.635], [-23.189, 13.443, 23.202], [-23.183, 13.44, 20.06], [-15.261, 3.373, 21.627], [-15.266, 5.204, 23.19], [-15.276, 5.198, 20.052], [-16.855, 6.112, 21.628], [-16.849, 7.947, 23.188], [-16.855, 7.94, 20.054], [-18.434, 8.859, 21.625], [-18.425, 10.691, 23.187], [-18.422, 10.689, 20.051], [-20.011, 11.607, 21.626], [-20.01, 13.435, 23.194], [-20.012, 13.431, 20.052], [-12.09, 3.384, 21.631], [-12.1, 5.213, 23.194], [-12.098, 5.212, 20.056], [-13.686, 6.123, 21.625], [-13.685, 7.954, 23.187], [-13.691, 7.957, 20.053], [-15.268, 8.868, 21.623], [-15.26, 10.698, 23.187], [-15.259, 10.706, 20.054], [-16.843, 11.614, 21.625], [-16.844, 13.442, 23.191], [-16.838, 13.445, 20.052], [-10.664, 6.15, 17.359], [-7.91, 6.916, 17.381], [-5.121, 7.576, 17.379], [-2.333, 8.202, 17.363], [-9.946, 3.384, 17.384], [-7.186, 4.145, 17.371], [-4.418, 4.817, 17.366], [-1.636, 5.448, 17.378], [-9.114, 0.642, 17.38], [-6.372, 1.414, 17.365], [-3.607, 2.088, 17.386], [-0.809, 2.711, 17.388], [-8.262, -2.088, 17.364], [-5.528, -1.31, 17.378], [-2.749, -0.648, 17.388], [0.056, -0.028, 17.38], [-12.48, 7.205, 15.333], [-9.707, 7.892, 15.333], [-6.933, 8.578, 15.333], [-4.16, 9.264, 15.333], [-11.688, 4.46, 15.333], [-8.914, 5.147, 15.333], [-6.141, 5.833, 15.333], [-3.368, 6.519, 15.333], [-10.895, 1.716, 15.333], [-8.122, 2.402, 15.333], [-5.349, 3.088, 15.333], [-2.575, 3.774, 15.333], [-10.103, -1.029, 15.333], [-7.33, -0.343, 15.333], [-4.556, 0.343, 15.333], [-1.783, 1.029, 15.333], [0.0, 0.0, 13.262], [-8.32, -2.059, 13.262], [-5.547, -1.372, 13.262], [-2.773, -0.686, 13.262], [-2.377, 8.235, 13.262], [-10.697, 6.176, 13.262], [-7.924, 6.862, 13.262], [-5.15, 7.548, 13.262], [-1.585, 5.49, 13.262], [-9.905, 3.431, 13.262], [-7.132, 4.117, 13.262], [-4.358, 4.804, 13.262], [-0.792, 2.745, 13.262], [-9.112, 0.686, 13.262], [-6.339, 1.372, 13.262], [-3.566, 2.059, 13.262], [-1.783, 1.029, 11.193], [-10.103, -1.029, 11.193], [-7.33, -0.343, 11.193], [-4.556, 0.343, 11.193], [-4.16, 9.264, 11.193], [-12.48, 7.205, 11.193], [-9.707, 7.892, 11.193], [-6.933, 8.578, 11.193], [-3.368, 6.519, 11.193], [-11.688, 4.46, 11.193], [-8.914, 5.147, 11.193], [-6.141, 5.833, 11.193], [-2.575, 3.774, 11.193], [-10.895, 1.716, 11.193], [-8.122, 2.402, 11.193], [-5.349, 3.088, 11.193], [-3.566, 2.059, 9.128], [-0.792, 2.745, 9.128], [-9.112, 0.686, 9.128], [-6.339, 1.372, 9.128], [-2.773, -0.686, 9.128], [0.0, 0.0, 9.128], [-8.32, -2.059, 9.128], [-5.547, -1.372, 9.128], [-5.15, 7.548, 9.128], [-2.377, 8.235, 9.128], [-10.697, 6.176, 9.128], [-7.924, 6.862, 9.128], [-4.358, 4.804, 9.128], [-1.585, 5.49, 9.128], [-9.905, 3.431, 9.128], [-7.132, 4.117, 9.128], [-5.349, 3.088, 7.091], [-2.575, 3.774, 7.091], [-10.895, 1.716, 7.091], [-8.122, 2.402, 7.091], [-4.556, 0.343, 7.091], [-1.783, 1.029, 7.091], [-10.103, -1.029, 7.091], [-7.33, -0.343, 7.091], [-6.933, 8.578, 7.091], [-4.16, 9.264, 7.091], [-12.48, 7.205, 7.091], [-9.707, 7.892, 7.091], [-6.141, 5.833, 7.091], [-3.368, 6.519, 7.091], [-11.688, 4.46, 7.091], [-8.914, 5.147, 7.091]]}}], "run_times": ["starting structure from the learned potential PET-MAD, 2 runs (125 to 141 atoms): 64 to 67 s each on 16 vCPUs (AMD EPYC).", "r²SCAN+rVV10 relaxation in our DFT code, 2 runs (125 to 141 atoms): 385 to 461 s each on 60 vCPUs (AMD EPYC).", "r²SCAN+rVV10 single point in our DFT code, 2 runs (125 to 141 atoms): 303 to 367 s each on 60 vCPUs (AMD EPYC).", "r²SCAN+rVV10 single points on the whole and its two parts in our DFT code, 2 runs (125 to 141 atoms): 131 to 244 s each on 60 vCPUs (AMD EPYC).", "single point in r²SCAN+rVV10, in our DFT code, 2 runs (80 to 96 atoms): 136 to 171 s each on 16 vCPUs (AMD EPYC, Intel Xeon)."]}